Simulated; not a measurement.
{"formula": "Cu(OH)F", "space_group": "P2_1/c", "property": "one free layer's structure and bands, and the energy to peel it off the crystal", "method": {"name": "r²SCAN+rVV10, with HSE06 for the gap that is marked so", "program": "dft", "known_error": "Layers with moments or a Hubbard U are all but untested against measurement, and in our tests of r²SCAN+rVV10 on others its exfoliation energies lay within the wide scatter of measurements for three crystals and 35% under the one measurement for a fourth, the gaps of 11 monolayers were on average a fifth narrower than tunnelling spectra give on a substrate (which itself narrows them), and the ionisation energies of three dichalcogenides were within 0.15 eV of the usual values on a substrate, so that with the narrow gaps their affinities came out 0.4 to 0.6 eV too large, while wide-gap BN's ionisation energy was 1.5 eV too small. Those tests were all without HSE06."}, "notes": ["The layers touch through hydrogen atoms and may be held by hydrogen bonds, which hold none of the crystals in our tests.", "X lies along the layer's a, and Y along its b.", "The layer's values leave out spin–orbit coupling.", "The free layer keeps the order of spins that it has within the crystal, and no other was tried.", "The shortest contact between the crystal's layers is H–F.", "The layer was relaxed with about 14 Å of vacuum between its images, keeping its symmetry, and wasn't tested for distortions or unstable vibrations. Its cell is converged to about 0.3% by its stress, with any steps made between relaxations in fixed cells.", "The space group and the ground state are the bulk crystal's, as are the sizes of the errors in the later notes, though their warnings about the method hold for the layer too.", "The remaining notes are on the crystal's structure and ground state.", "Without a U, the gap in r²SCAN+rVV10 of a compound with moments on an open d shell can be several times too narrow.", "r²SCAN+rVV10 can choose the wrong magnetic order, or give one to a crystal that really has none."], "caution": "Some of these results are doubtful; see the notes after them.", "structure": {"free_layer": {"layer_group_in_its_standard_setting": "p2_1/b11", "cell": {"a": 5.264, "b": 6.293, "gamma": 90.0}, "columns": ["element", "x", "y", "height_Å", "moment_within_its_sphere_μB"], "atoms": [["Cu", 0.2546, 0.1236, -0.089, -0.72], ["Cu", 0.7546, 0.3764, -0.089, 0.72], ["Cu", 0.2454, 0.6236, 0.089, -0.72], ["Cu", 0.7454, 0.8764, 0.089, 0.72], ["O", 0.4145, 0.8646, -0.837, -0.03], ["O", 0.9145, 0.6354, -0.837, 0.03], ["O", 0.0855, 0.3646, 0.837, -0.03], ["O", 0.5855, 0.1354, 0.837, 0.03], ["H", 0.4095, 0.8571, -1.799, 0.0], ["H", 0.9095, 0.6429, -1.799, 0.0], ["H", 0.0905, 0.3571, 1.799, 0.0], ["H", 0.5905, 0.1429, 1.799, 0.0], ["F", 0.4692, 0.3895, -1.224, 0.07], ["F", 0.9692, 0.1105, -1.224, -0.07], ["F", 0.0308, 0.8895, 1.224, 0.07], ["F", 0.5308, 0.6105, 1.224, -0.07]], "relaxed_in": "r²SCAN+rVV10"}, "bulk_crystal": {"cell": {"a": 5.039, "b": 6.309, "c": 5.291, "beta": 113.61}, "sites": [["Cu", "4e", 0.01, 0.1208, 0.2428], ["O", "4e", 0.174, 0.6383, 0.6613], ["H", "4e", 0.3891, 0.6368, 0.7494], ["F", "4e", 0.2722, 0.1127, 0.6275]], "relaxed_in": "r²SCAN+rVV10", "starting_structure": "a measured one from the Crystallography Open Database"}}, "values": {"exfoliation_energy_meV_per_Å2": 59.9, "exfoliation_energy_meV_per_atom": 125, "layer_band_gap_eV": 1.29, "layer_gap_is_direct": null, "layer_least_direct_gap_eV": 1.31, "layer_least_direct_gap_at": "X", "layer_band_gap_hse06_eV": 4.35, "layer_ionisation_energy_eV": 5.49, "layer_electron_affinity_eV": 4.2, "layer_magnetic_order": "antiferromagnetic", "layer_thickness_between_outermost_nuclei_Å": 3.6, "layer_strain_when_freed_percent": {"least": -0.5, "greatest": -0.2}, "layer_spacing_in_the_crystal_Å": 4.62, "shortest_contact_between_layers_Å": 1.57}, "ground_state": {"method": "r²SCAN+rVV10", "program": "dft", "energy_above_hull_meV_per_atom": 5, "magnetic_order": "antiferromagnetic"}, "notes_on_the_results": {"notes": ["The layer's gap comes out indirect, with its valence top at Γ and its conduction bottom at X, but by under 0.1 eV, too little for the method to settle.", "In HSE06, by the DFT code, at the same positions and without spin–orbit coupling, the layer's gap is 4.35 eV. The crystal's gap in HSE06 is 4.26 eV.", "The remaining notes are on the crystal's structure and ground state.", "The crystal lies 5 meV per atom above another structure of this formula, one from our own calculations in space group P2_12_12_1."]}, "run_times": {"this_property": ["r²SCAN+rVV10 single point, 15 runs (16 atoms, spin-polarised): from 11 s to 21 s (both of those: 120 k-points) on 16 vCPUs (AMD EPYC), summing to 3.7 min.", "r²SCAN+rVV10 relaxation in a fixed cell, 9 runs (16 atoms, spin-polarised): from 20 s (20 k-points, cell with vacuum, 5 steps) to 43 s (120 k-points, 8 steps) on 16 vCPUs (AMD EPYC), summing to 4.3 min.", "r²SCAN+rVV10 single point with band energies, 3 runs (16 atoms, 20 k-points, spin-polarised, cell with vacuum): from 21 s (bands at 35 k-points) to 37 s (bands at 57 k-points) on 16 vCPUs (AMD EPYC), summing to 83 s.", "HSE06 single point with band energies, 2 runs (16 atoms, spin-polarised): 61 s (12 k-points, bands at 1 k-point, cell with vacuum) and 71 s (48 k-points, bands at 2 k-points) on 16 vCPUs (AMD EPYC).", "Together these used 3.1 vCPU-hours."]}}